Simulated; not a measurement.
{"formula": "Sr2Ca3Mg4", "space_group": "P-3m1", "property": "electric field gradients and quadrupole couplings", "method": {"name": "r²SCAN", "program": "dft", "known_error": "In our tests on 74 crystals, 83 quadrupole couplings of various elements lay typically 10% from the measured ones, and within 25% four times in five, though small ones can be far off."}, "notes": ["The gradients are for atoms at rest. Vzz is the tensor's principal value of largest size. A coupling is the size of eQVzz/h, for the isotope's tabulated quadrupole moment Q (Stone, IAEA, INDC(NDS)-0833, 2021). A site's number counts its element's sites in the structure's order."], "caution": "Some of these results are doubtful; see the notes after them.", "values": {"sites": {"Sr": {"Vzz_1e21_V_per_m2": 1.01, "asymmetry": 0.0, "isotope": "87Sr", "quadrupole_coupling_size_MHz": 7.45, "highest_NQR_line_MHz": 1.24}, "Ca1": {"Vzz_1e21_V_per_m2": 1.04, "asymmetry": 0.0, "isotope": "43Ca", "quadrupole_coupling_size_MHz": 1.03, "highest_NQR_line_MHz": 0.221}, "Ca2": {"Vzz_1e21_V_per_m2": 0.11, "asymmetry": 0.0, "isotope": "43Ca", "quadrupole_coupling_size_MHz": 0.109, "highest_NQR_line_MHz": 0.023}, "Mg1": {"Vzz_1e21_V_per_m2": 0.15, "asymmetry": 0.0, "Vzz_axis": "along c (towards a neighbouring Mg)", "isotope": "25Mg", "quadrupole_coupling_size_MHz": 0.714, "highest_NQR_line_MHz": 0.214}, "Mg2": {"Vzz_1e21_V_per_m2": 0.35, "asymmetry": 0.0, "Vzz_axis": "along c (along its bonds to Ca and Sr)", "isotope": "25Mg", "quadrupole_coupling_size_MHz": 1.66, "highest_NQR_line_MHz": 0.499}}}, "structure": {"cell": {"a": 5.837, "c": 10.79}, "sites": [["Sr", "2d", "1/3", "2/3", 0.214], ["Ca", "1a", 0, 0, 0], ["Ca", "2d", "1/3", "2/3", 0.5779], ["Mg", "2c", 0, 0, 0.3542], ["Mg", "2d", "1/3", "2/3", 0.8976]], "relaxed_in": "r²SCAN", "starting_structure": "a calculated one from the Alexandria database"}, "ground_state": {"method": "r²SCAN", "program": "dft", "energy_above_hull_meV_per_atom": 63, "magnetic_order": "none"}, "notes_on_the_results": {"notes": ["At Mg1, a coarser mesh of k-points changes the gradient by 9%.", "At Mg2, a coarser mesh of k-points changes the gradient by 6%.", "At Sr, Ca1 and Ca2, a coarser mesh of k-points may change the gradient by up to a quarter, or by 0.04 × 10²¹ V/m² where it is small."]}, "run_times": {"this_property": ["r²SCAN single point with electric field gradients, 2 runs (9 atoms): 7 s (726 k-points) and 11 s (1,536 k-points) on 16 vCPUs (AMD EPYC)."]}}